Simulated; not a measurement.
{"formula": "La2Rh3PdP4", "space_group": "P-4m2", "property": "relaxed structure and formation energy", "method": {"name": "r²SCAN", "program": "dft", "known_error": "On compounds other than oxides and halides in our tests, it missed measured formation enthalpies by 0.06 eV per atom and volumes by 1.6% on average. Its competing phases and elements may have used any of our builds. Put on one zero, their energies agreed within 0.13 meV per atom in nine of ten, but about one magnetic run in fifty ended in another state."}, "notes": ["A learned potential took the relaxation's first steps, and DFT finished it. No distortion of lower symmetry was looked for, except any that an order of spins or orbitals brings, so the crystal may be unstable against one.", "The hull is built from a list of measured and predicted phases of these elements, in the same method. Most of those were relaxed by a learned potential and then loosely by DFT, which in a few left the potential's cell as it was.", "In our tests the cohesive energies of 22 transition metals missed by 0.4 eV per atom on average, and a compound carries its elements' errors in proportion.", "The states at the Fermi level are averaged over about 0.1 eV.", "A label such as Rh1 counts that element's sites, in the structure's order.", "Our list of phases has no other structure of this formula, so none was compared."], "caution": "Some of these results are doubtful; see the notes after them.", "structure": {"cell": {"a": 4.252, "c": 9.529}, "sites": [["La", "2g", 0, 0.5, 0.2573], ["Rh", "1a", 0, 0, 0], ["Rh", "2g", 0, 0.5, 0.6074], ["Pd", "1b", 0.5, 0.5, 0], ["P", "1c", 0.5, 0.5, 0.5], ["P", "1d", 0, 0, 0.5], ["P", "2g", 0, 0.5, 0.8617]], "relaxed_in": "r²SCAN", "before_relaxation": {"source": "a calculated one from the Alexandria database", "space_group": "P-4m2", "cell": {"a": 4.263, "c": 9.562}, "sites": [["La", "2g", 0, 0.5, 0.2574], ["Rh", "1a", 0, 0, 0], ["Rh", "2g", 0, 0.5, 0.6088], ["Pd", "1b", 0.5, 0.5, 0], ["P", "1c", 0.5, 0.5, 0.5], ["P", "1d", 0, 0, 0.5], ["P", "2g", 0, 0.5, 0.8613]]}}, "values": {"formation_energy_eV_per_atom": -1.201, "energy_above_hull_meV_per_atom": 21, "cohesive_energy_eV_per_atom": 5.38, "band_gap_eV": 0.0, "states_at_fermi_level_per_eV_per_atom": 0.48, "unenhanced_sommerfeld_coefficient_mJ_per_K2_per_mol_of_atoms": 1.13, "density_g_per_cm3": 7.87, "volume_Å3_per_atom": 17.23, "magnetic_order": "ferromagnetic", "kind_of_order_is_decided_in_this_method": false, "net_moment_μB_per_formula_unit": 0.19, "dimensions_of_bonding": 3, "is_polar": false, "nearest_neighbours_Å": {"Rh–P": 2.36, "Pd–P": 2.5, "La–P": 3.14}, "neighbours": {"La": "8 P (4 at 3.14 and 4 at 3.21 Å), 7 Rh (2 at 3.25, 4 at 3.27 and 1 at 3.34 Å) and 2 Pd at 3.25 Å [1 more P at 3.77 Å]", "Rh1": "4 P at 2.50 Å, 4 Pd at 3.01 Å and 4 La at 3.25 Å [RhP₄ tetrahedron, angles 106 to 116°]", "Rh2": "5 P (4 at 2.36 and 1 at 2.42 Å) and 5 La (4 at 3.27 and 1 at 3.34 Å) [distorted RhP₅ square pyramid]", "Pd": "4 P at 2.50 Å, 4 Rh at 3.01 Å and 4 La at 3.25 Å [PdP₄ tetrahedron, angles 106 to 116°]", "P1 and P2": "4 Rh at 2.36 Å and 4 La at 3.14 Å", "P3": "3 Rh (1 at 2.42 and 2 at 2.50 Å), 2 Pd at 2.50 Å and 4 La at 3.21 Å"}, "shortest_distances_of_other_pairs_Å": {"Rh–Rh": 3.64}, "lowest_mixture_of_other_formulas": [{"formula": "LaRhPdP2", "space_group": "P4/nmm", "share_of_atoms": 0.5, "formation_energy_eV_per_atom": -1.207, "structure_is_by_analogy": true}, {"formula": "Rh2P", "space_group": "Fm-3m", "share_of_atoms": 0.3, "formation_energy_eV_per_atom": -0.844, "structure_is_from": "the Materials Project"}, {"formula": "LaP", "space_group": "Fm-3m", "share_of_atoms": 0.2, "formation_energy_eV_per_atom": -1.823, "structure_is_from": "the Materials Project"}], "energy_above_that_mixture_meV_per_atom": 21}, "notes_on_the_results": {"notes": ["Through its 8 P, La shares faces with 4 La and 5 Rh, edges with 4 La, 2 Rh and 2 Pd, and corners with 4 La, 8 Rh and 4 Pd. Through its 4 P, Rh1 shares edges with 4 La and 4 Pd, and corners with 8 La and 8 Rh (Rh–P–Rh 116 to 122°). Through its 5 P, Rh2 shares faces with 5 La, edges with 4 Rh, and corners with 4 La, 6 Rh (Rh–P–Rh 122 to 129°) and 2 Pd. Through its 4 P, Pd shares edges with 4 La and 4 Rh, and corners with 8 La, 4 Rh and 4 Pd (Pd–P–Pd 116°).", "The formation energy is relative to double hcp La, fcc Rh, fcc Pd (ferromagnetic in r²SCAN, unlike the real metal; the moments lower that metal by about 10 meV per Pd atom) and black P (measured enthalpies usually start from red P or else from white P, which lies higher).", "The magnetic order is undecided, since the lowest states are too close to rank with confidence. DFT often gives a metal weak moments that the real one lacks, so this one's may not be real."]}, "run_times": {"relaxation_and_ground_state": ["The learned potential PET-MAD, first guess at the structure, which DFT may not use (10 atoms): 12 s on 4 vCPUs (AMD EPYC).", "r²SCAN single point, 11 runs: from 11 s (10 atoms, 192 k-points, light settings) to 1.8 min (20 atoms, 100 k-points, spin-polarised, light settings) on 4 vCPUs (AMD EPYC), summing to 7.2 min.", "r²SCAN single point, 2 runs (20 atoms, spin-polarised, light settings): 37 s (128 k-points) and 47 s (96 k-points) on 16 vCPUs (AMD EPYC).", "r²SCAN relaxation (10 atoms, 216 k-points, spin-polarised, 5 steps): 19 s on 16 vCPUs (AMD EPYC).", "r²SCAN single point with band energies (10 atoms, 512 k-points, bands at 144 k-points, spin-polarised): 30 s on 16 vCPUs (AMD EPYC).", "Together these used 65 vCPU-minutes."]}}